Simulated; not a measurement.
{"material": "Zr2Ga3", "space_group": "Fdd2 (43)", "method": "Plane-wave PAW DFT in our DFT code, on a perfect, fully ordered crystal, which may really be disordered, or stable only at another pressure or temperature. The main method, r²SCAN, relaxed it at 0 K within its space group, and searched its primitive cell for a lower electronic or magnetic state. Its Fermi surface is in r²SCAN, PBEsol, LAK (the meta-GGA of Lebeda, Aschebrock and Kümmel), HSE06 and r²SCAN with spin–orbit coupling, all from that structure and any moments, with no further search. Spin–orbit coupling is left out unless it's named. The interpolated bands were cut into sheets at a row of energies, for a thermal mean at 295 K, and Chambers's formula was summed over the electrons' semiclassical orbits on them, without magnetic breakdown. Except in any section on phonons, the scattering isn't calculated. Every state is assumed to have either the same mean free path λ or the same relaxation time, whose size then cancels from the weak-field Hall coefficient.", "definitions": "The Hall tensor R is that of E = (R B) × J, and is negative for electrons. Its mean is a third of its trace. The Hall density is 1/|eR|, from that mean, and counts the carriers only for a single round pocket. ρλ is the resistivity times an equal path, and its mean is that of the mean conductivity. The Hall mobility is the size of the mean R over the mean resistivity, so in an anisotropic metal it mixes directions. It's left out where the anisotropy is extreme, or puts it above the mobility for every choice of axes. The ballistic conductance is per area of the named plane. x lies along a, y in the plane of a and b, and z at right angles to both.", "tests": "Our tests, as shares of a Hall tensor's largest component (or of 0.5e-10 m³/C, if that is more), for assumed scattering: in the main method, finer meshes and sheets moved about 4,000 metals' tensors at 0 K by a median 0.3%, about one in 100 by over 10%, and the worst by 56%. Our own sum over the triangles stands in for the orbits where the usual sheets failed, where ρλ differs over tenfold between directions, or where the tensors at 0 and 295 K lie very far apart. In PBEsol, VASP with BoltzTraP2 repeated 131 cells of up to 8 atoms within a median 2.5% for equal paths and 5% for equal times, though a tenth were over about 20% off, and the worst 73%. The finer settings moved the mean transverse magnetoresistance at 100 T nm by a median 0.3% of itself and up to 20%, where it's over 0.001%. HSE06's k-mesh is twice as coarse as the others', and neither it nor the phonons' meshes were tested.", "lab_check": "Our Hall coefficients missed their lab check, which was fixed beforehand for equal paths. In 15 nonmagnetic compounds at room temperature, two of them silicides and none an aluminide, the main method's differed from the measured ones by a median 59%, with one sign wrong, and 5 of 14 elements' signs were wrong too. For equal times the compounds' differed by 57%, with no sign wrong. With the phonons' own scattering they differed by 39%, with no sign wrong, in the 14 that gave a value. Most of the measurements are of films or were read off figures, and three doubtful ones were left out. Other studies of three of our worst misses, which we looked for only afterwards, differ from those used by up to tenfold and lie nearer to ours, so these figures may overstate our errors up to twofold.", "series": ["The Ga–Zr system: Hall coefficients"], "doubts": ["Some of these results are doubtful; see the notes after them."], "with_the_phonons'_scattering": "Its phonons weren't calculated, so its stability is unchecked too.", "Hall_coefficient_at_295_K_for_assumed_scattering_1e-10_m3_C": {"r²SCAN": {"equal_mean_free_paths": {"field along a": 3.47, "field along b": 1.28, "field along c": 9.18, "mean": 4.64}, "equal_relaxation_times": {"field along a": 1.8, "field along b": 0.414, "field along c": 6.01, "mean": 2.74}}, "PBEsol": {"equal_mean_free_paths": {"field along a": 3.94, "field along b": 1.32, "field along c": 8.85, "mean": 4.7}, "equal_relaxation_times": {"field along a": 2.24, "field along b": 0.456, "field along c": 6.08, "mean": 2.92}}, "LAK": {"equal_mean_free_paths": {"field along a": 3.27, "field along b": 1.29, "field along c": 9.06, "mean": 4.54}, "equal_relaxation_times": {"field along a": 1.81, "field along b": 0.56, "field along c": 5.66, "mean": 2.68}}, "HSE06": {"equal_mean_free_paths": {"field along a": 3.47, "field along b": 1.48, "field along c": 9.07, "mean": 4.67}, "equal_relaxation_times": {"field along a": 1.54, "field along b": 0.36, "field along c": 5.92, "mean": 2.61}}, "r²SCAN with spin–orbit coupling": {"equal_mean_free_paths": {"field along a": 3.46, "field along b": 1.28, "field along c": 9.13, "mean": 4.62}, "equal_relaxation_times": {"field along a": 1.79, "field along b": 0.395, "field along c": 5.9, "mean": 2.7}}}, "its_mean_for_equal_paths": {"sign": "All 5 methods with a value have it positive, though they share that assumption.", "range_across_methods_1e-10_m3_C": 0.16, "as_percent_of_their_mean_size": 3.5}, "from_that_mean": {"r²SCAN": {"sign": "as of holes", "Hall_density_1e22_per_cm3": 1.34, "Hall_density_per_atom": 0.241, "Hall_mobility_for_each_nm_of_path_cm2_V_s": 2.38}, "PBEsol": {"sign": "as of holes", "Hall_density_1e22_per_cm3": 1.33, "Hall_density_per_atom": 0.238, "Hall_mobility_for_each_nm_of_path_cm2_V_s": 2.41}, "LAK": {"sign": "as of holes", "Hall_density_1e22_per_cm3": 1.37, "Hall_density_per_atom": 0.247, "Hall_mobility_for_each_nm_of_path_cm2_V_s": 2.35}, "HSE06": {"sign": "as of holes", "Hall_density_1e22_per_cm3": 1.34, "Hall_density_per_atom": 0.24, "Hall_mobility_for_each_nm_of_path_cm2_V_s": 2.36}, "r²SCAN with spin–orbit coupling": {"sign": "as of holes", "Hall_density_1e22_per_cm3": 1.35, "Hall_density_per_atom": 0.242, "Hall_mobility_for_each_nm_of_path_cm2_V_s": 2.37}}, "by_band_in_r²SCAN_for_equal_paths": {"about": "The bands near the Fermi level, upwards in energy, but for those with next to no part. Two that a screw axis sticks together on a face of the zone count as one.", "bands": [{"percent_of_the_conductivity": 3.2, "part_of_the_mean_Hall_coefficient_1e-10_m3_C": 1.06}, {"percent_of_the_conductivity": 16.5, "part_of_the_mean_Hall_coefficient_1e-10_m3_C": 4.1}, {"percent_of_the_conductivity": 45.2, "part_of_the_mean_Hall_coefficient_1e-10_m3_C": 0.509}, {"percent_of_the_conductivity": 35.1, "part_of_the_mean_Hall_coefficient_1e-10_m3_C": -1.02}]}, "magnetoresistance": {"about": "The rise of the resistivity in a field, in % and to no finer than 0.001, for equal paths. It depends only on the field times the path. A mean is over fields and currents along x, y and z. These values have no lab check.", "transverse_mean": {"r²SCAN": {"100 T nm": 1.2, "1000 T nm": 36.0}, "PBEsol": {"100 T nm": 1.4, "1000 T nm": 37.0}, "LAK": {"100 T nm": 1.2, "1000 T nm": 36.0}, "HSE06": {"100 T nm": 1.2, "1000 T nm": 35.0}, "r²SCAN with spin–orbit coupling": {"100 T nm": 1.2, "1000 T nm": 36.0}}, "longitudinal_mean": {"r²SCAN": {"100 T nm": 0.46, "1000 T nm": 13.0}, "PBEsol": {"100 T nm": 0.51, "1000 T nm": 14.0}, "LAK": {"100 T nm": 0.45, "1000 T nm": 13.0}, "HSE06": {"100 T nm": 0.42, "1000 T nm": 13.0}, "r²SCAN with spin–orbit coupling": {"100 T nm": 0.45, "1000 T nm": 13.0}}, "in_r²SCAN_at_100_T_nm": {"field along x": {"current along x": 0.57, "current along y": 1.6, "current along z": 0.74}, "field along y": {"current along x": 1.2, "current along y": 0.57, "current along z": 0.59}, "field along z": {"current along x": 1.6, "current along y": 1.6, "current along z": 0.24}}}, "Fermi_surface": {"r²SCAN": {"rho_lambda_1e-16_ohm_m2": {"along a": 22.9, "along b": 26.8, "along c": 13.7, "mean": 19.5}, "mean_speed_1e5_m_s": 4.37, "ballistic_conductance_1e15_S_m2": {"(001)": 0.482, "(100)": 0.34, "(010)": 0.311, "(110)": 0.338, "(101)": 0.448, "(011)": 0.463, "(111)": 0.435}}, "PBEsol": {"rho_lambda_1e-16_ohm_m2": {"along a": 23.3, "along b": 27.2, "along c": 13.6, "mean": 19.5}, "mean_speed_1e5_m_s": 3.93, "ballistic_conductance_1e15_S_m2": {"(001)": 0.486, "(100)": 0.337, "(010)": 0.308, "(110)": 0.335, "(101)": 0.45, "(011)": 0.465, "(111)": 0.437}}, "LAK": {"rho_lambda_1e-16_ohm_m2": {"along a": 22.5, "along b": 26.3, "along c": 13.8, "mean": 19.3}, "mean_speed_1e5_m_s": 4.52, "ballistic_conductance_1e15_S_m2": {"(001)": 0.483, "(100)": 0.345, "(010)": 0.317, "(110)": 0.343, "(101)": 0.449, "(011)": 0.464, "(111)": 0.436}}, "HSE06": {"rho_lambda_1e-16_ohm_m2": {"along a": 23.2, "along b": 27.4, "along c": 14.0, "mean": 19.8}, "mean_speed_1e5_m_s": 5.2, "ballistic_conductance_1e15_S_m2": {"(001)": 0.475, "(100)": 0.336, "(010)": 0.305, "(110)": 0.333, "(101)": 0.439, "(011)": 0.456, "(111)": 0.428}}, "r²SCAN with spin–orbit coupling": {"rho_lambda_1e-16_ohm_m2": {"along a": 22.9, "along b": 26.8, "along c": 13.7, "mean": 19.5}, "mean_speed_1e5_m_s": 4.35, "ballistic_conductance_1e15_S_m2": {"(001)": 0.482, "(100)": 0.339, "(010)": 0.311, "(110)": 0.337, "(101)": 0.447, "(011)": 0.463, "(111)": 0.434}}}, "at_0_K": {"Hall_coefficient_1e-10_m3_C": {"r²SCAN": {"equal_mean_free_paths": {"field along a": 3.54, "field along b": 1.38, "field along c": 9.26, "mean": 4.72}, "equal_relaxation_times": {"field along a": 1.81, "field along b": 0.378, "field along c": 6.0, "mean": 2.73}}}, "largest_change_of_a_component_with_finer_meshes_and_sheets_in_r²SCAN": {"equal_mean_free_paths": {"1e-10_m3_C": 0.022, "percent_of_the_largest_component": 0.2}, "equal_relaxation_times": {"1e-10_m3_C": 0.013, "percent_of_the_largest_component": 0.2}}}, "copper_calculated_likewise": {"Hall_coefficient_at_295_K_1e-10_m3_C": {"with_the_phonons'_scattering": {"r²SCAN": -0.399, "PBEsol": -0.389, "RPBE": -0.477}, "equal_mean_free_paths": {"r²SCAN": -0.357, "PBEsol": -0.358, "LAK": -0.35, "HSE06": -0.375}, "equal_relaxation_times": {"r²SCAN": -0.452, "PBEsol": -0.453, "LAK": -0.444, "HSE06": -0.472}}, "transverse_magnetoresistance_at_100_T_nm_percent": {"r²SCAN": 0.027, "PBEsol": 0.027, "LAK": 0.027, "HSE06": 0.028}}, "structure_in_r²SCAN": {"conventional_cell": {"lengths_A": [9.4566, 13.8079, 5.4979], "angles_deg": [90.0, 90.0, 90.0]}, "primitive_vectors_A": [[0.0, 6.9039, 2.7489], [4.7283, 0.0, 2.7489], [4.7283, 6.9039, 0.0]], "fractional_sites": [["Zr", 0.1264, 0.8734, 0.2694], ["Zr", 0.8734, 0.1264, 0.7308], ["Zr", 0.9806, 0.5192, 0.1236], ["Zr", 0.5192, 0.9806, 0.3766], ["Ga", 0.1413, 0.1413, 0.8587], ["Ga", 0.3913, 0.3913, 0.1087], ["Ga", 0.5559, 0.4628, 0.678], ["Ga", 0.4628, 0.5559, 0.3034], ["Ga", 0.572, 0.9466, 0.6941], ["Ga", 0.9466, 0.572, 0.7872]]}, "notes_on_the_results": {"doubts": ["In HSE06 the program warned of a possible lower state, with a gap or unpaired spins, though true metals can get that warning too. None was searched for."]}, "run_times": ["r²SCAN relaxation of the crystal, with a search for lower electronic states, in our DFT code (10 atoms): 635 s on 32 vCPUs (Intel Xeon).", "r²SCAN Fermi sheets at 295 K, with their orbits in a magnetic field, in our DFT code (10 atoms): 269 s on 16 vCPUs (Intel Xeon).", "r²SCAN Fermi sheets at 0 K, with their orbits in a magnetic field, in our DFT code, 2 runs (10 atoms): 28 to 107 s each on 16 vCPUs (AMD EPYC, AMD EPYC 9R45).", "PBEsol Fermi sheets at 295 K, with their orbits in a magnetic field, in our DFT code (10 atoms): 147 s on 16 vCPUs (Intel Xeon).", "LAK Fermi sheets at 295 K, with their orbits in a magnetic field, in our DFT code (10 atoms): 249 s on 16 vCPUs (Intel Xeon).", "HSE06 Fermi sheets at 295 K, with their orbits in a magnetic field, in our DFT code (10 atoms): 464 s on 16 vCPUs (AMD EPYC 9755).", "r²SCAN with spin–orbit coupling Fermi sheets at 295 K, with their orbits in a magnetic field, in our DFT code (10 atoms): 808 s on 16 vCPUs (Intel Xeon)."]}